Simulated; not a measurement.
{"property": "adsorption energy", "adsorbate": "N2O", "adsorbate_name": "nitrous oxide", "adsorbate_formula": "N2O", "surface": "TiN(111), with a full layer of O in the places of the next N, and H on one O in three", "series": ["Adsorption of oxidants on TiN(111), with a full layer of O in the places of the next N, and H on one O in three, changing the oxidant", "Adsorption of N2O on the metals, nitrides and oxides that meet in selective deposition, changing the surface", "Adsorption of N2O on TiN(111), changing how the surface is ended"], "definition": "The energy of the slab with one adsorbate, less those of the relaxed clean slab and the free adsorbate, so that a negative one means binding. It has no zero-point, thermal or spin–orbit term.", "method": "Plane-wave PAW DFT, with a dipole correction and Gaussian smearing of 0.2 eV, extrapolated to none. r²SCAN+rVV10 relaxed the slabs at a cutoff of 570 eV with a shifted 2×2 mesh, and their energies are single points with a shifted 3×3 mesh. rev-vdW-DF2 and vdW-DF2 each relaxed the lowest structure and its references again, with no search of its own (so a looser form may be lower in it) and with the slab scaled to its own lattice, at 510 eV (570 for vdW-DF2). The free adsorbate is in a box, at Γ with 0.01 eV of smearing. The DFT code's cutoffs are the middle of a smooth edge, and its single points have its search for lower electronic states. The slab's runs have no spin.", "slab": "The slab was cut from the bulk crystal, with 7 atomic layers, of which 4 are Ti. The lowest 3 are held at the bulk's places. A held layer of O covers its back. Its cell has 48 Ti, 36 N, 24 O and 4 H, and one adsorbate on one side, which is 1.08 per nm².", "search": "The learned potential PET-MAD with D3 and another learned potential proposed poses from 208 starts and 24 further moves. DFT took a few steps in 13 trials, and went on to relax 6. The search was for the whole molecule, and didn't look for its reactions, whose products may lie much lower. Starts were put in contact, so a barrier may lie between the gas and a structure here.", "known_errors": "This sort of face wasn't checked against measurements. On others r²SCAN+rVV10 mostly bound small adsorbates too strongly, with mean errors of 23% for atoms, radicals and CO on bare metals, 31% for other molecules there and 41% on bare conducting compounds. Against the RPA on its own structures, on Cu, Ru, Mo and TiN, r²SCAN+rVV10 bound molecules more strongly by 0.42 eV on average (44%, in 38 cases), and atoms and radicals by 0.45 eV (12%, in 17). rev-vdW-DF2 did so by 21% and 13%. In 70 random cases, two searches that were at least as thorough as this one differed by over 0.05 eV in five (by up to 1.2 eV, or about 50%), and in a sixth only one of them found a minimum with the molecule whole. So a lower structure is missed in a few per cent or more. In 25 cases, 1.3 to 2 times the area moved the energy by 0.02 eV on average (1%), and 0.19 at most. On ten metallic faces two more held layers moved CO's and O's energies by 0.06 eV on average (2%), and by 0.13 at most.", "notes": ["The full, ordered layer is an idealised ending."], "adsorption_energy_eV": {"r²SCAN+rVV10": -0.39, "rev-vdW-DF2": -0.34, "vdW-DF2": -0.36}, "agreement": "The 3 functionals agree on the sign. They span 0.05 eV, or 13% of r²SCAN+rVV10's value.", "lower_product_from_another_start": {"about": "So in r²SCAN+rVV10 the whole adsorbate is at best metastable. The barrier to this wasn't calculated and may be high, and other products may lie lower.", "binding": "It is split into N2 (with no bond to the surface) and O (bonded to the surface's Ti). Within the adsorbate 1 N–O bond opened. Within the slab 3 Ti–N and 1 O–H bonds opened and 1 O–H bond formed.", "energy_from_the_same_zero_eV": {"r²SCAN+rVV10": -3.31, "rev-vdW-DF2": -2.94, "vdW-DF2": -4.38}}, "in_r²SCAN+rVV10": {"geometry": {"about": "A bond here is a distance within 0.4 Å of the sum of two covalent radii, or 0.3 Å with H.", "binding": "No atom of it is within bonding distance of the surface. It accepts 2 hydrogen bonds.", "hydrogen_bonds_ang": [{"surface O–H···O": 2.12}, {"surface O–H···N": 2.15}], "height_of_its_lowest_N_over_the_outermost_O_ang": 2.63, "its_most_changed_bonds_free_and_adsorbed_ang": {"N–N": [[1.126, 1.123]], "N–O": [[1.179, 1.178]]}, "largest_move_in_the_slab_but_for_H_ang": {"Ti": 0.01}, "shortest_distance_to_its_periodic_images_ang": 8.05}, "parts_of_the_energy_eV": {"straining_the_slab": 0.01, "straining_the_adsorbate": 0.0, "joining_the_two_in_those_shapes": -0.4}, "rVV10's_term_within_the_whole_eV": -0.15, "bader_charges_e": {"net_on_the_adsorbate's_atoms": 0.0, "at_its_closest_bonds_before_and_after": {"adsorbate O (which had bonds to 1 N)": [-0.36, -0.38], "surface H (which had bonds to 1 O)": [0.61, 0.63], "adsorbate N (which had bonds to 1 N)": [0.19, 0.18]}}, "dipole_of_the_free_adsorbate_debye": 0.12, "work_function_clean_and_covered_eV": [3.53, 3.48], "d_band_centre_of_the_clean_site_from_the_fermi_level_eV": {"Ti": 0.76}, "vibrations": {"about": "Harmonic and unscaled. The slab is fixed. Modes against the surface are rough, and those under 100 cm⁻¹ aren't listed.", "free_per_cm": [2343, 1338, 617, 616], "adsorbed_per_cm": [2364, 1348, 606, 604, 133], "change_of_zero_point_energy_on_adsorption_eV": 0.02}, "structure": {"about": "In Å, from the slab's nearest atom, with z along the outward normal.", "cell_ang": [[10.347, 0.0, 0.0], [-5.174, 8.961, 0.0], [0.0, 0.0, 27.0]], "adsorbate": ["N 3.63 -0.01 1.60", "N 2.51 0.01 1.60", "O 1.33 0.02 1.64"], "nearest_atoms_of_the_slab": ["H 0.00 0.00 0.00", "H 5.07 0.00 0.00", "O -0.06 0.00 -0.96", "O 5.12 0.00 -0.96", "O 2.53 1.49 -1.06", "O 2.53 -1.48 -1.06", "Ti 3.32 0.01 -2.10", "Ti 0.85 1.57 -2.08", "Ti 0.85 -1.56 -2.09", "O -0.05 2.99 -1.06"]}}, "as_the_other_functionals_relaxed_it": {"rev-vdW-DF2": {"lattice_longer_by_percent": 0.1, "distance_from_its_N_to_Ti_ang": 3.77}, "vdW-DF2": {"lattice_longer_by_percent": 2.5, "distance_from_its_N_to_Ti_ang": 3.82}}, "orbital_levels_from_the_vacuum_eV": {"about": "An empty level within 1.2 eV of the vacuum is left out.", "r²SCAN+rVV10": {"free_adsorbate": {"highest_filled": -8.64, "lowest_empty": -1.22}}}, "runs_below": "They are those on the slab with its adsorbate, and any that ran out of memory. The references' had like inputs, and are left out with their warnings. The first steps were stopped after six on purpose, which the DFT code can call a failure.", "run_times": ["relaxations with a learned potential, and not DFT (115 atoms): 24 s on one shared H100.", "search for poses with the learned potential PET-MAD-S 1.6.0 and D3 (115 atoms): 534 s on 16 vCPUs (Intel Xeon).", "r²SCAN+rVV10 first steps from several poses in the DFT code, 4 runs (115 atoms): 480 to 1,189 s each on 8 vCPUs (AMD EPYC, Intel Xeon).", "r²SCAN+rVV10 relaxation, 5 runs (115 atoms): 87 to 1,457 s each on 8 vCPUs (AMD EPYC, Intel Xeon).", "r²SCAN+rVV10 forces at displaced structures, for vibrations, in the DFT code (115 atoms): 941 s on 8 vCPUs (AMD EPYC).", "r²SCAN+rVV10 single point, 3 runs (115 atoms): 313 to 1,556 s each on 8 vCPUs (AMD EPYC, Intel Xeon).", "rev-vdW-DF2 relaxation, 2 runs (115 atoms): 234 to 258 s each on 8 vCPUs (AMD EPYC).", "rev-vdW-DF2 single point, 2 runs (115 atoms): 90 to 104 s each on 8 vCPUs (AMD EPYC).", "vdW-DF2 relaxation, 2 runs (115 atoms): 156 to 538 s each on 8 vCPUs (AMD EPYC, Intel Xeon).", "vdW-DF2 single point, 2 runs (115 atoms): 122 to 142 s each on 8 vCPUs (AMD EPYC)."]}